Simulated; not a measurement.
{"formula": "Rb2USCl5", "space_group": "I4mm", "property": "electric field gradients and quadrupole couplings", "method": {"name": "r²SCAN+U (U = 1 eV on uranium)", "program": "dft", "known_error": "In our tests on 74 crystals, none a known magnet or with a U, 83 quadrupole couplings lay typically 10% from the measured ones, but small ones can be far off, and in four salts with nearly degenerate d orbitals Fe's Mössbauer splittings were mostly 1.6 to 3 times too large."}, "notes": ["The gradients are for atoms at rest. Vzz is the tensor's principal value of largest size. A coupling is the size of eQVzz/h, for the isotope's tabulated quadrupole moment Q (Stone, IAEA, INDC(NDS)-0833, 2021). A site's number counts its element's sites in the structure's order.", "Spin–orbit coupling is left out, which can move the gradients at and beside U. In our tests it moved some heavy elements' by next to nothing, and Bi's in Bi₂Se₃ by over half.", "The gradients are those of the magnetic state, whose order, uneven filling of the orbitals or slight distortion can give a site a gradient or an asymmetry that the structure's symmetry forbids. Where it makes a site's atoms differ, the largest is given. An NQR line leaves out the hyperfine field of that order, which would split it.", "The remaining notes are on the crystal's structure and ground state.", "The ground state's moments on uranium are the spins alone, without the orbital moments that spin–orbit coupling brings. The real moments on uranium, and their order, may be quite different, or they may vanish.", "In our tests on UO₂, CeO₂ and CeF₃, the gap in r²SCAN+U was about 1 to 3 eV too narrow (against the measured gaps in Chen and Kaltsoyannis, J. Phys. Chem. C 126, 11426, 2022; Lukens et al., Chemical Science, 2023; and Itoh et al., Journal of Luminescence, 2009).", "With spin–orbit coupling a gap in r²SCAN+U is usually too narrow, so it needn't be nearer the real one than the gap without.", "r²SCAN+U can choose the wrong magnetic order, or give one to a crystal that really has none."], "caution": "The crystal's structure or ground state is in some doubt; see the notes after the results.", "structure": {"cell": {"a": 7.316, "c": 10.515}, "sites": [["Rb", "4b", 0, 0.5, 0], ["U", "2a", 0, 0, 0.2414], ["S", "2a", 0, 0, 0.0136], ["Cl", "2a", 0, 0, 0.4889], ["Cl", "8c", 0.2507, 0.2507, 0.252]], "relaxed_in": "r²SCAN+U (U = 1 eV on uranium)", "starting_structure": "a calculated one from the Alexandria database"}, "values": {"sites": {"Rb": {"Vzz_1e21_V_per_m2": -1.6, "asymmetry": 0.05, "isotope": "87Rb", "quadrupole_coupling_size_MHz": 5.17, "highest_NQR_line_MHz": 2.58}, "U": {"Vzz_1e21_V_per_m2": null}, "S": {"Vzz_1e21_V_per_m2": -0.62, "asymmetry": 0.0, "isotope": "33S", "quadrupole_coupling_size_MHz": 1.04, "highest_NQR_line_MHz": 0.519}, "Cl1": {"Vzz_1e21_V_per_m2": 4.58, "asymmetry": 0.0, "Vzz_axis": "along c (towards a neighbouring U)", "isotope": "35Cl", "quadrupole_coupling_size_MHz": 9.04, "highest_NQR_line_MHz": 4.52}, "Cl2": {"Vzz_1e21_V_per_m2": 2.92, "asymmetry": 0.56, "Vzz_axis": "towards a neighbouring U", "isotope": "35Cl", "quadrupole_coupling_size_MHz": 5.76, "highest_NQR_line_MHz": 3.03}}}, "ground_state": {"method": "r²SCAN+U", "program": "dft", "energy_above_hull_meV_per_atom": 69, "magnetic_order": "antiferromagnetic"}, "notes_on_the_results": {"notes": ["In 10²¹ V/m², Vzz comes out as −5.4 (asymmetry 0.00) at U. That isn't given as a value, since the f shell may be partly filled, and this calculation can't be relied on for which of its orbitals are filled.", "By Löwdin's projections, Cl1's p orbital along the axis of Vzz holds 1.71 electrons, and the two across it 1.85 each on average; Cl2's p orbital along the axis of Vzz holds 1.73 electrons, and the two across it 1.84 each on average. These counts move charge from anions to cations, so they compare only between sites with like neighbours, and to about 0.03 electron. In our tests an imbalance of under 0.2 electron followed the gradient poorly.", "The remaining notes are on the crystal's structure and ground state.", "The spins lie 7.3 Å or more apart and hardly couple, so they would be paramagnetic at all but the lowest temperatures.", "The electrons with a U may settle in several states, and this is the lowest that a search found in this cell."]}, "run_times": {"this_property": ["r²SCAN+U single point with electric field gradients (18 atoms, 64 k-points, spin-polarised): 25 s on 16 vCPUs (Intel Xeon).", "r²SCAN+U single point (18 atoms, 64 k-points, spin-polarised): 38 s on 16 vCPUs (Intel Xeon).", "Together these used 17 vCPU-minutes."]}}